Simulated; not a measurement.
{"material": "amorphous SiO₂/largely crystalline HfO₂ with an oxide layer of 75% Dy and 25% Ce", "family": "dipole layers between amorphous silica and largely crystalline hafnia", "design": {"dopant": "Ce", "codopant": "Dy", "share": 75}, "added_cations_1e14_per_cm2": {"Ce": 1.81, "Dy": 5.44}, "method": "Learned potentials made this structure. NEP89 quenched the two films, and PET-MAD relaxed them, and then, with every mass set to 25 u, melted the middle of the stack at 5000 K, held it at 3200 K for 4.5 ps, cooled it to 1400 K in 9 ps and then to 100 K, and relaxed it. r²SCAN in our DFT code at 500 eV (PAW, Γ point, dipole correction) then relaxed it for up to 12 steps, towards 0.12 eV/Å. Atoms tagged 0 stayed where the potentials put them, and those tagged 2 moved as one body. The undoped stacks' and crystalline oxides' values were calculated beforehand in our DFT code, with the same PAW files. A threshold shift is the vacuum step of a blank, which is the same stack with a layer of HfO₂, less this stack's. The learned potential is poor for open 4f shells, so it melted Y in place of Dy, and only the DFT relaxation tells the two apart. There Dy is trivalent, with its 4f electrons held in the core, so their levels are left out of the gap.", "check_against_measurements": "This method missed its check: for six elements, differences between mean shifts were 0.32 V off, where 0.25 was allowed and predicting no change gives 0.44. That supports a large change's direction, and not its size. The other quantities are unchecked. No measured shift was compared for Ce. Measured with Dy alone, in other stacks: about −0.25 V from a 1 nm cap, of which an unknown share reached the interface (Van Elshocht et al., Journal of Vacuum Science and Technology B 27, 209, 2009).", "limits": "There is no silicon channel, gate metal or fixed charge, and the layer was put at the interface by hand. The potentials have no explicit long-range electrostatics. PET-MAD's energies favour large dipoles more than r²SCAN's do, so it probably exaggerates differences between layers. The slab's free faces can set its gap. The melt's height is fixed by an assumed volume for each oxide, which the added thickness mostly repeats.", "note": "This is one small glass. Its step scatters from glass to glass by 0.6 to 1.2 V, depending on the layer, so only the mean of many is a prediction. A state's shares are as our DFT code divides it among the atoms, and another division would give other shares.", "caution": "Some of these results are doubtful; see the notes after them.", "zero_of_the_shifts": "The blank only adds HfO₂ to HfO₂, which should shift nothing, yet its vacuum step lies 0.26 ± 0.05 V from that of the stack with no layer, for an unknown cause. So the zero of these shifts is unsure by about that much, and those from the blank were mostly more negative than the measured ones.", "threshold_shift_of_all_cells_V": {"mean": -0.515, "standard_error": 0.065, "cells": 123, "mean_from_the_stack_with_no_layer": -0.246}, "left_out_of_the_mean_because": "the gap was under 0.2 eV", "r2SCAN": {"vacuum_step_hafnia_less_silica_eV": 0.485, "slab_gap_eV": 0.054, "highest_filled_state_shares": {"O": 0.96, "Si": 0.0, "Hf": 0.04, "Dy": 0.0, "Ce": 0.0}, "lowest_empty_state_shares": {"O": 0.04, "Si": 0.0, "Hf": 0.0, "Dy": 0.0, "Ce": 0.96}, "threshold_shift_V": -1.85, "largest_force_left_eV_per_angstrom": 0.084, "dopants": {"Ce": {"effective_coordination_number": 4.74, "oxygen_bond_angstrom": 2.24, "share_of_its_oxygens_on_Si": 0.73, "share_of_its_oxygens_on_Hf": 0.36}, "Dy": {"effective_coordination_number": 5.14, "oxygen_bond_angstrom": 2.246, "share_of_its_oxygens_on_Si": 0.48, "share_of_its_oxygens_on_Hf": 0.6}}, "Si_O_Si_bridges": 39, "oxygens_on_one_Si": 18, "O_O_bonds": 0}, "structure_from_the_learned_potentials": {"cell_angstrom": [10.5, 10.5, 29.0], "elements": "O O O O O Si Si O Si Si Si Si O O O O O O Si O O O Si O Si Si O Si Si O O O O O O Si O O O O Si O O O O Si Si Si O O O Si Si Si O O O O O O O Si O O O Si O O Si Si O O Hf O O O Hf Hf O O O O Hf O O Hf O O Hf O Hf O O O Hf O O O O O Hf Hf O O O O O O O Hf O O O O O O O Hf Hf Hf Hf O O O O O Hf O O Hf Hf O O Hf Hf O O Hf Hf O Hf Hf O O Dy O Dy Dy O Dy O O O Ce O O Dy O O O O Dy O O Ce", "tags": "000111011101001011000011101100111010001100010100101011000010011110001111122112112121112111222211122221122222211211121122211122222212112112111221111111111111111111111", "positions_angstrom": [[0.65, 7.372, 8.458], [7.923, 1.244, 8.686], [8.606, 9.774, 5.673], [0.564, 1.233, 11.185], [3.008, 0.335, 10.687], [7.774, 7.055, 9.803], [7.054, 9.508, 6.116], [6.805, 8.098, 10.543], [7.915, 2.872, 9.026], [5.459, 3.962, 10.676], [3.577, 5.791, 7.048], [4.877, 8.27, 15.362], [9.646, 9.429, 7.981], [1.666, 3.479, 5.121], [9.15, 7.915, 10.029], [0.365, 2.667, 7.219], [8.953, 4.048, 12.62], [2.567, 5.845, 11.049], [6.63, 6.561, 6.851], [2.725, 1.775, 6.743], [2.504, 6.864, 6.449], [7.392, 6.573, 8.296], [4.548, 0.624, 13.8], [5.128, 0.372, 12.293], [1.093, 2.826, 16.172], [6.426, 0.661, 8.424], [5.564, 0.326, 9.769], [9.068, 4.611, 11.118], [10.016, 9.482, 6.413], [9.395, 3.806, 5.349], [8.98, 3.304, 10.132], [7.896, 5.703, 10.729], [4.358, 8.693, 11.151], [0.58, 0.2, 6.23], [0.7, 4.292, 15.747], [1.262, 1.297, 7.233], [8.175, 3.65, 7.662], [7.003, 2.709, 5.422], [6.439, 3.247, 9.605], [3.895, 3.562, 10.264], [0.353, 3.848, 6.073], [1.536, 0.612, 8.661], [5.041, 6.431, 7.14], [2.954, 0.745, 13.93], [3.737, 4.37, 6.302], [1.2, 5.483, 11.877], [5.783, 1.675, 5.732], [3.136, 2.977, 5.737], [2.655, 2.482, 16.352], [4.432, 2.27, 5.004], [5.959, 3.9, 12.176], [7.929, 3.869, 6.075], [3.474, 5.129, 9.954], [1.456, 0.321, 10.251], [6.676, 9.743, 7.689], [6.801, 7.912, 5.946], [5.627, 1.62, 7.366], [6.175, 0.134, 5.29], [1.355, 4.146, 12.705], [0.434, 5.36, 6.689], [0.163, 8.031, 5.996], [10.35, 8.552, 9.162], [0.71, 9.345, 10.263], [5.071, 5.595, 10.287], [7.532, 1.789, 17.714], [0.928, 6.899, 6.902], [2.892, 5.455, 8.48], [7.207, 5.324, 5.964], [4.491, 10.283, 10.9], [0.321, 7.857, 13.742], [10.488, 5.294, 10.784], [4.63, 7.316, 14.093], [8.414, 1.574, 19.626], [1.515, 0.05, 21.983], [10.26, 8.155, 23.993], [6.799, 6.452, 20.298], [4.867, 0.186, 19.774], [3.263, 1.466, 22.466], [10.432, 6.289, 20.466], [10.337, 1.622, 20.328], [6.764, 0.096, 23.938], [5.531, 1.713, 14.447], [10.261, 6.715, 22.469], [3.142, 5.37, 18.065], [1.504, 10.162, 18.07], [8.715, 5.649, 19.734], [5.011, 7.829, 22.179], [3.766, 9.082, 19.58], [1.489, 1.372, 19.275], [5.408, 3.3, 16.559], [5.012, 9.302, 23.568], [8.523, 5.301, 21.983], [3.262, 0.097, 23.939], [8.509, 7.827, 22.181], [7.014, 7.86, 18.105], [3.194, 1.221, 20.363], [10.248, 5.086, 18.344], [6.758, 8.155, 23.996], [5.012, 2.58, 22.176], [6.763, 5.345, 23.938], [5.012, 4.052, 23.566], [1.444, 5.334, 19.426], [10.282, 9.641, 16.087], [10.265, 5.346, 23.943], [3.262, 5.347, 23.941], [3.263, 8.157, 23.994], [8.523, 0.049, 21.983], [1.514, 5.299, 21.984], [10.264, 0.095, 23.941], [8.316, 8.684, 15.002], [1.222, 7.388, 18.324], [8.512, 2.578, 22.181], [6.375, 8.022, 15.981], [8.71, 7.877, 16.83], [7.644, 5.692, 17.802], [1.511, 7.828, 22.182], [3.659, 8.358, 16.46], [3.226, 7.712, 18.358], [3.26, 6.717, 22.468], [6.76, 6.716, 22.469], [1.512, 9.302, 23.568], [8.75, 7.806, 19.209], [8.203, 3.605, 19.404], [2.114, 3.354, 19.189], [5.017, 0.053, 21.983], [10.264, 2.905, 23.99], [8.512, 9.301, 23.568], [6.76, 2.906, 23.992], [1.515, 2.578, 22.179], [1.514, 4.051, 23.568], [10.193, 8.804, 18.054], [3.264, 2.906, 23.993], [4.38, 1.343, 18.132], [5.0, 5.649, 19.866], [6.761, 1.468, 22.467], [3.17, 6.475, 20.28], [9.247, 0.035, 18.493], [8.515, 4.051, 23.568], [3.787, 3.396, 17.776], [6.644, 1.195, 20.361], [7.034, 3.774, 17.586], [10.263, 1.464, 22.466], [5.013, 5.302, 21.982], [5.401, 3.932, 19.042], [0.122, 2.406, 12.888], [0.866, 6.884, 12.604], [8.326, 9.86, 11.936], [9.259, 1.093, 16.46], [0.48, 1.733, 15.041], [7.23, 2.926, 13.681], [7.18, 8.497, 13.248], [8.467, 1.302, 12.872], [5.177, 6.976, 18.352], [1.965, 10.196, 15.653], [0.383, 2.212, 17.538], [6.197, 9.697, 18.324], [5.859, 0.803, 16.594], [4.843, 9.872, 14.897], [9.78, 9.075, 13.301], [8.156, 3.669, 15.784], [7.69, 10.489, 15.477], [9.532, 5.476, 16.294], [9.786, 7.04, 14.703], [1.606, 8.554, 14.434], [5.538, 7.28, 12.154]]}, "structure_after_r2SCAN": {"cell_angstrom": [10.5, 10.5, 29.0], "elements": "O O O O O Si Si O Si Si Si Si O O O O O O Si O O O Si O Si Si O Si Si O O O O O O Si O O O O Si O O O O Si Si Si O O O Si Si Si O O O O O O O Si O O O Si O O Si Si O O Hf O O O Hf Hf O O O O Hf O O Hf O O Hf O Hf O O O Hf O O O O O Hf Hf O O O O O O O Hf O O O O O O O Hf Hf Hf Hf O O O O O Hf O O Hf Hf O O Hf Hf O O Hf Hf O Hf Hf O O Dy O Dy Dy O Dy O O O Ce O O Dy O O O O Dy O O Ce", "tags": "000111011101001011000011101100111010001100010100101011000010011110001111122112112121112111222211122221122222211211121122211122222212112112111221111111111111111111111", "positions_angstrom": [[0.65, 7.372, 8.458], [7.923, 1.244, 8.686], [8.606, 9.774, 5.673], [0.556, 1.286, 11.173], [2.988, 0.341, 10.691], [7.757, 7.049, 9.808], [7.054, 9.508, 6.116], [6.79, 8.129, 10.502], [7.87, 2.865, 9.011], [5.389, 3.856, 10.622], [3.577, 5.791, 7.048], [4.693, 7.98, 15.261], [9.646, 9.429, 7.981], [1.666, 3.479, 5.121], [9.137, 7.905, 10.026], [0.365, 2.667, 7.219], [8.836, 3.994, 12.636], [2.506, 5.756, 11.027], [6.63, 6.561, 6.851], [2.725, 1.775, 6.743], [2.504, 6.864, 6.449], [7.392, 6.573, 8.296], [4.416, 0.267, 13.687], [5.012, -0.294, 12.241], [0.881, 2.518, 16.043], [6.426, 0.661, 8.424], [5.543, 0.337, 9.762], [8.974, 4.575, 11.144], [10.016, 9.482, 6.413], [9.395, 3.806, 5.349], [8.876, 3.271, 10.164], [7.837, 5.705, 10.741], [4.199, 8.515, 10.557], [0.58, 0.2, 6.23], [0.393, 3.892, 15.432], [1.262, 1.297, 7.233], [8.175, 3.65, 7.662], [7.003, 2.709, 5.422], [6.363, 3.236, 9.494], [3.825, 3.491, 10.187], [0.353, 3.848, 6.073], [1.536, 0.612, 8.661], [5.041, 6.431, 7.14], [2.836, 0.448, 13.805], [3.737, 4.37, 6.302], [1.123, 5.387, 11.82], [5.783, 1.675, 5.732], [3.136, 2.977, 5.737], [2.455, 2.229, 16.193], [4.432, 2.27, 5.004], [5.883, 3.668, 12.098], [7.929, 3.869, 6.075], [3.432, 5.067, 9.944], [1.427, 0.348, 10.258], [6.676, 9.743, 7.689], [6.801, 7.912, 5.946], [5.627, 1.62, 7.366], [6.175, 0.134, 5.29], [1.274, 4.055, 12.645], [0.434, 5.36, 6.689], [0.163, 8.031, 5.996], [10.345, 8.551, 9.169], [0.69, 9.366, 10.261], [5.021, 5.511, 10.31], [7.371, 1.468, 17.603], [0.928, 6.899, 6.902], [2.892, 5.455, 8.48], [7.207, 5.324, 5.964], [4.399, 10.103, 10.701], [0.178, 7.672, 13.687], [10.4, 5.212, 10.744], [4.419, 7.142, 13.909], [8.234, 1.255, 19.525], [1.335, -0.352, 21.852], [10.079, 7.753, 23.862], [6.628, 6.079, 20.176], [4.679, -0.154, 19.628], [3.082, 1.065, 22.335], [10.252, 5.926, 20.32], [10.163, 1.292, 20.202], [6.583, -0.305, 23.806], [5.42, 1.388, 14.214], [10.08, 6.313, 22.338], [2.906, 5.034, 17.855], [1.358, 9.96, 17.844], [8.534, 5.307, 19.6], [4.83, 7.428, 22.048], [3.596, 8.738, 19.392], [1.322, 1.097, 19.171], [5.256, 2.916, 16.41], [4.831, 8.901, 23.437], [8.342, 4.899, 21.852], [3.081, -0.304, 23.808], [8.328, 7.425, 22.05], [6.795, 7.524, 17.983], [3.012, 0.854, 20.229], [10.102, 4.78, 18.163], [6.577, 7.754, 23.865], [4.831, 2.179, 22.045], [6.583, 4.944, 23.807], [4.832, 3.651, 23.435], [1.271, 4.993, 19.309], [10.069, 9.294, 16.003], [10.084, 4.944, 23.812], [3.082, 4.946, 23.81], [3.082, 7.755, 23.862], [8.342, -0.352, 21.852], [1.334, 4.898, 21.853], [10.084, -0.307, 23.81], [8.153, 8.392, 14.931], [1.036, 7.132, 18.212], [8.332, 2.176, 22.05], [6.186, 7.66, 15.841], [8.507, 7.522, 16.721], [7.47, 5.363, 17.667], [1.331, 7.426, 22.051], [3.482, 8.007, 16.343], [3.056, 7.329, 18.22], [3.08, 6.316, 22.337], [6.579, 6.315, 22.338], [1.332, 8.901, 23.437], [8.538, 7.477, 19.089], [8.035, 3.284, 19.272], [1.984, 3.034, 19.082], [4.836, -0.348, 21.852], [10.083, 2.504, 23.859], [8.332, 8.9, 23.437], [6.58, 2.505, 23.861], [1.334, 2.176, 22.048], [1.334, 3.65, 23.437], [9.965, 8.453, 17.957], [3.084, 2.504, 23.862], [4.148, 1.011, 17.974], [4.844, 5.28, 19.775], [6.581, 1.066, 22.336], [2.995, 6.099, 20.123], [9.088, -0.286, 18.39], [8.335, 3.65, 23.436], [3.618, 3.088, 17.62], [6.455, 0.851, 20.215], [6.869, 3.45, 17.463], [10.083, 1.063, 22.335], [4.833, 4.901, 21.851], [5.222, 3.603, 18.876], [0.004, 2.355, 12.925], [0.778, 6.804, 12.501], [8.18, 9.699, 11.92], [9.103, 0.749, 16.382], [0.332, 1.346, 14.957], [7.098, 2.714, 13.626], [7.009, 8.277, 13.165], [8.365, 1.168, 12.778], [5.002, 6.593, 18.244], [1.819, 9.968, 15.625], [0.193, 1.97, 17.43], [6.012, 9.373, 18.145], [5.691, 0.544, 16.471], [4.676, 9.598, 14.871], [9.619, 8.869, 13.248], [7.976, 3.388, 15.673], [7.518, 10.19, 15.361], [9.337, 5.179, 16.162], [9.658, 6.785, 14.59], [1.461, 8.331, 14.411], [5.312, 7.375, 11.999]]}, "notes_on_the_results": {"known_limit": "Where our DFT code holds a lanthanide's 4f shell in the core, it uses pslibrary's PAW files with an added f projector. That projector was set by agreement with VASP, so a repeat in VASP isn't wholly independent. "}, "run_times": ["melt and quench of 2 cells with the learned potential PET-MAD, 64 runs (165 atoms): 2,135 to 6,013 s each on 4 vCPUs (AMD EPYC, Intel Xeon).", "r²SCAN relaxation in our DFT code, 128 runs (165 atoms): 300 to 4,334 s each on 16 vCPUs (AMD EPYC, Intel Xeon).", "HSE06 single point in our DFT code, 4 runs (165 atoms): 596 to 1,143 s each on 16 vCPUs (AMD EPYC, Intel Xeon)."]}